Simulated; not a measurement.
{"formula": "Mg2AlSi2", "space_group": "P4/mbm", "property": "Bader charges", "method": {"name": "r²SCAN, with Bader's analysis of the density", "program": "our DFT code", "known_error": "In our tests on over 100 crystals, our DFT code's and VASP's mean charges of an element differed by 0.01 e in the median, and by about 0.3 e at most, in perchlorates, where our DFT code's match a calculation with all the electrons."}, "notes": ["A Bader charge is not an oxidation state: in a salt it's usually smaller, and in an alloy it also counts how the atoms share the space.", "Our own script averages the atoms' charges, and gives any maximum of the density on a bond between two like atoms of a non-metal or metalloid to those atoms.", "Electrons between the atoms, as in an electride, count as an atom's unless the density has a maximum there."], "structure": {"cell": {"a": 6.514, "c": 4.202}, "sites": [["Mg", "4g", 0.1789, 0.6789, 0], ["Al", "2b", 0, 0, 0.5], ["Si", "4h", 0.373, 0.873, 0.5]], "relaxed_in": "r²SCAN", "starting_structure": "a calculated one from the Alexandria database"}, "values": {"mean_charges_e": {"Mg": 1.59, "Al": 1.23, "Si": -2.21}, "mean_basin_volumes_Å3": {"Mg": 6.4, "Al": 13.1, "Si": 31.6}}, "ground_state": {"method": "r²SCAN", "program": "our DFT code", "energy_above_hull_meV_per_atom": 124, "magnetic_order": "none"}, "run_times": {"this_property": ["Our DFT code, r²SCAN single point with Bader charges (10 atoms, 504 k-points): 35 s on 4 vCPUs (AMD EPYC)."]}}